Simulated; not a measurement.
{"formula": "Co2CrTi3(PO4)6", "space_group": "R3", "property": "a calculation that gave no result", "of": {"calculation": "a slab", "settings": {"faces": 3, "most_electrons": 3000, "hybrid_electrons": 1200, "states": true, "thickness": 12, "hybrid": true}, "face": "(1 0 -1 4)"}, "method": {"name": "a slab, for the crystal as relaxed in r²SCAN+U (U = 2.3 eV on Co, 1 eV on Cr and 1.4 eV on Ti)", "program": "dft"}, "notes": ["The remaining notes are on the crystal's structure and ground state.", "In our tests on oxides, the gap in r²SCAN with a U missed measured ones by 0.5 eV on average, and was about as often too wide as too narrow.", "r²SCAN+U can choose the wrong magnetic order, or give one to a crystal that really has none."], "caution": "Some of these results are doubtful; see the notes after them.", "structure": {"cell": {"a": 8.566, "c": 20.526}, "sites": [["Co", "3a", 0, 0, -0.0006], ["Co", "3a", 0, 0, 0.4983], ["Cr", "3a", 0, 0, 0.6389], ["Ti", "3a", 0, 0, 0.1448], ["Ti", "3a", 0, 0, 0.3572], ["Ti", "3a", 0, 0, 0.8538], ["P", "9b", 0.0038, 0.2938, 0.7473], ["P", "9b", 0.0009, 0.703, 0.2504], ["O", "9b", 0.017, 0.1956, 0.8082], ["O", "9b", 0.004, 0.1975, 0.6862], ["O", "9b", 0.0032, 0.7994, 0.312], ["O", "9b", 0.0231, 0.1912, 0.4247], ["O", "9b", 0.0117, 0.8334, 0.9215], ["O", "9b", 0.1477, 0.6754, 0.8569], ["O", "9b", 0.1698, 0.4869, 0.7431], ["O", "9b", 0.1694, 0.6854, 0.24]], "relaxed_in": "r²SCAN+U (U = 2.3 eV on Co, 1 eV on Cr and 1.4 eV on Ti)", "starting_structure": "a calculated one from the Materials Project"}, "ground_state": {"method": "r²SCAN+U", "program": "dft", "energy_above_hull_meV_per_atom": 11, "magnetic_order": "ferromagnetic", "kind_of_order_is_decided_in_this_method": false}, "notes_on_the_results": {"notes": ["Those differ slightly, which adds to the error of any difference between the runs, and can by itself fail a check.", "The slab of (1 0 -1 4) gave no values. A run needed more time or memory than it was given.", "The remaining notes are on the crystal's structure and ground state.", "The lowest calculated mixture of competing phases rests on the fitted energy of Co, with which that metal's compounds are usually off by 0.1 eV for each of its atoms, and seldom by over 0.3. Alloys and other metal-rich compounds of Co are left out in r²SCAN+U, and one of them might lower the mixture.", "The magnetic order is undecided, since the lowest states are too close to rank with confidence."]}, "run_times": {"this_calculation": ["The learned potential PET-OMat, first guess at the structure, which DFT may not use (36 atoms): 21 s on 4 vCPUs (AMD EPYC).", "The learned potential PET-OMat, screening and relaxations of candidate slabs, 7 runs: from 6 s (at most 96 atoms) to 16 min (at most 200 atoms, 12 faces) on 16 vCPUs, summing to 34 min.", "r²SCAN+U single point, with its SCF unconverged, 5 runs (spin-polarised, cell with vacuum): from 45 min (108 atoms, 16 k-points) to 2.3 h (216 atoms, 6 k-points) on 32 vCPUs (Intel Xeon), summing to 8.3 h.", "r²SCAN+U single point, out of memory, 5 runs (spin-polarised, cell with vacuum): from 14 s (216 atoms, 6 k-points) to 96 s (180 atoms, 35 k-points) on 32 vCPUs, summing to 4.3 min.", "r²SCAN+U single point, 3 runs (spin-polarised, cell with vacuum): from 1.9 h (180 atoms, 12 k-points) to 4.7 h (108 atoms, 16 k-points) on 32 vCPUs (Intel Xeon), summing to 8.8 h.", "r²SCAN+U single point, 5 runs (spin-polarised): from 2.8 min (36 atoms, 96 k-points) to 26 min (108 atoms, 49 k-points, cell with vacuum) on 16 vCPUs, summing to 51 min.", "r²SCAN+U single point with band energies, 2 runs (36 atoms, bands at 1 k-point, spin-polarised): 35 s (3×3×3 k-mesh) and 80 s (60 k-points) on 16 vCPUs (Intel Xeon).", "HSE06 single point with band energies (36 atoms, 3×3×3 k-mesh, bands at 1 k-point, spin-polarised): 37 min on 32 vCPUs (Intel Xeon).", "PBEsol+U single point, 2 runs (36 atoms, 8 k-points, spin-polarised): 33 to 62 s each on 4 vCPUs (AMD EPYC).", "PBEsol+U search for the lowest filling of the orbitals (36 atoms, 8 k-points, spin-polarised, light settings): 11 min on 4 vCPUs (AMD EPYC).", "HSE06 single point with band energies (36 atoms, 3×3×3 k-mesh, bands at 1 k-point, spin-polarised): 1.7 min on 32 vCPUs (Intel Xeon).", "Together these used 596 vCPU-hours."]}}